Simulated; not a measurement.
{"formula": "Li3SbO4", "space_group": "P2/c", "property": "spin–orbit splittings at the band edges", "method": {"name": "r²SCAN with spin–orbit coupling", "program": "dft", "known_error": "In our tests on 11 semiconductors with no atom heavier than tellurium, r²SCAN's split-off energies were typically 5% under the measured ones (in Carrier and Wei, arXiv:cond-mat/0403409), while its gaps are usually too narrow, and its spin splittings have had only one test against measurement (Sakano et al., arXiv:1205.3005)."}, "notes": ["The bands, and so the gap, were made self-consistent with spin–orbit coupling, with no atom moved.", "The crystal has an inversion, which with time reversal keeps every level twofold, so no band's spins are split.", "Coordinates of k are in the reciprocal axes of the conventional cell.", "The remaining notes are on the crystal's structure and ground state.", "The gap in r²SCAN is typically 20 to 30% too narrow, by our tests."], "structure": {"cell": {"a": 5.113, "b": 6.079, "c": 5.113, "beta": 108.54}, "sites": [["Li", "2e", 0, 0.0709, 0.25], ["Li", "2e", 0, 0.6469, 0.25], ["Li", "2f", 0.5, 0.8891, 0.25], ["Sb", "2f", 0.5, 0.3555, 0.25], ["O", "4g", 0.255, 0.1386, 0.0227], ["O", "4g", 0.2762, 0.3977, 0.5061]], "relaxed_in": "r²SCAN", "starting_structure": "a measured one from the Crystallography Open Database"}, "values": {"r²SCAN_gap_without_the_coupling_eV": 4.1, "r²SCAN_gap_with_the_coupling_eV": 4.1, "valence_top_at": "zone-boundary point k = (0, 0.5, 0)", "conduction_bottom_at": "Γ", "valence_spin_splitting_meV": 0, "valence_spin_splitting_coefficient_α_eV_Å": 0, "conduction_spin_splitting_meV": 0, "conduction_spin_splitting_coefficient_α_eV_Å": 0}, "ground_state": {"method": "r²SCAN", "program": "dft", "energy_above_hull_meV_per_atom": 0, "magnetic_order": "none"}, "notes_on_the_results": {"notes": ["Without the coupling, neither edge is a threefold level that lies clear of the other bands, so no split-off energy is given."]}, "run_times": {"this_property": ["r²SCAN+SOC single point with band energies (16 atoms, 60 k-points, with a search for the band edges over many further k-points): 9 s on 16 vCPUs (AMD EPYC)."]}}